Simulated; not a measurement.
{"formula": "Ba2MgPuS5", "space_group": "Cmc2_1", "property": "magnetic ground state among collinear orders", "method": {"name": "r²SCAN+rVV10", "program": "dft", "known_error": "On compounds of Ce, Yb and the actinides in our tests, it told rightly whether a magnet has a net moment or is an antiferromagnet in 29 of 41, and gave moments to 30 of 43 that have no magnetic order."}, "notes": ["The moments are spins alone, and a site's is that within a sphere whose radius is about 0.4 of its atom's shortest bond.", "A label such as S1 counts that element's sites, in the structure's order.", "The values with spin–orbit coupling rest on a further run, with no atom moved and the spins started along c. All the others leave it out. A small change in an actinide's spin doesn't show that the coupling matters little.", "A partly filled 5f shell has several states in r²SCAN, and a calculation can end in one that is up to 0.1 eV per atom above the lowest, with another gap and another ranking of the magnetic orders.", "The moments on plutonium are the spins alone, without the orbital moment, which opposes the spin and is usually as large or larger. The real moments on plutonium, and their order, may be quite different, or they may vanish. With five 5f electrons plutonium's real moment is about 1 μB at most, and with six it is zero, so a larger spin here doesn't mean a larger real moment.", "r²SCAN puts the filled 5f levels of plutonium too high and the empty ones too low, so the real gap may be much wider than r²SCAN's.", "With spin–orbit coupling a gap in r²SCAN+rVV10 is usually too narrow, so it needn't be nearer the real one than the gap without."], "caution": "Some of these results are doubtful; see the notes after them.", "values": {"magnetic_order": "ferromagnetic", "kind_of_order_is_decided_in_this_method": false, "net_moment_μB_per_formula_unit": 4.0, "magnetisation_T": 0.2, "site_moments_μB": {"Pu": 4.02, "S1": -0.06, "S2": -0.08, "S3": -0.07, "S4": -0.08}, "with_spin_orbit": {"sizes_of_spin_moments_μB": {"Pu": 3.8}, "net_spin_moment_μB_per_formula_unit": 3.86}, "without_it_on_the_same_k_points": {"sizes_of_spin_moments_μB": {"Pu": 4.02}, "net_spin_moment_μB_per_formula_unit": 4.0}, "list_of_orders": [{"order": "spins opposed in none of the Pu–Pu pairs at 4.19 Å, all at 6.90 Å and all at 9.06 Å", "energy_meV_per_magnetic_atom": -0.1}, {"order": "spins opposed in none of the Pu–Pu pairs at 4.19 Å, none at 6.90 Å and all at 9.06 Å", "energy_meV_per_magnetic_atom": 0.0}, {"order": "spins opposed in none of the Pu–Pu pairs at 4.19 Å, half at 6.90 Å and all at 9.06 Å", "energy_meV_per_magnetic_atom": 0.0}, {"order": "parallel spins", "energy_meV_per_magnetic_atom": 0}, {"order": "spins opposed in all of the Pu–Pu pairs at 4.19 Å, half at 6.90 Å and half at 9.06 Å", "energy_meV_per_magnetic_atom": 7.0}]}, "structure": {"cell": {"a": 4.192, "b": 17.63, "c": 12.811}, "sites": [["Ba", "4a", 0, 0.1067, 0], ["Ba", "4a", 0, 0.1281, 0.3756], ["Mg", "4a", 0, 0.4516, 0.2383], ["Pu", "4a", 0, 0.2087, 0.6694], ["S", "4a", 0, 0.0564, 0.6405], ["S", "4a", 0, 0.2852, 0.0336], ["S", "4a", 0, 0.3105, 0.3062], ["S", "4a", 0, 0.3569, 0.6843], ["S", "4a", 0, 0.4964, 0.9087]], "relaxed_in": "r²SCAN+rVV10", "starting_structure": "a calculated one from the Alexandria database"}, "ground_state": {"method": "r²SCAN+rVV10", "program": "dft", "energy_above_hull_meV_per_atom": 18}, "notes_on_the_results": {"notes": ["By their coarse meshes of k-points, the list's energies can be several meV off.", "The magnetic order is undecided, since the lowest states are too close to rank with confidence. One of them has opposed spins and no net moment, and the values are for another.", "This is the lowest state found from eight collinear starts. The list's distances and energies, per Pu, are from rougher runs with fewer k-points, on the structure relaxed from parallel spins. The differences below zero are too small for those runs to tell, and the lowest had no final run. The gap depends on the order: in r²SCAN+rVV10 and on the same k-points, another state, with opposed spins and no net moment, has a gap that is 0.07 eV wider. In the rougher runs, an opposed order at +3.8 meV per Pu has a gap in r²SCAN+rVV10 that is 0.14 eV wider than parallel spins'. The list leaves out further states, from +0.1 up."]}}